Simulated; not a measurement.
{"step": "CH2CN* + O* → CHCN* + OH*", "face": "Ni(111)", "about": "Part of a network of reactions for the thermal atomic layer deposition of Ni on itself. The slab was cut from the crystal at rev-vdW-DF2's lattice (a = 3.497 Å), and is 6.1 Å thick, with its lowest 50% of atoms held. It's a magnet in rev-vdW-DF2, with up to 0.7 μB on an atom, and the learned potentials that proposed its structures take no spin. In rev-vdW-DF2's tests of this slab with Cl, CO and an adatom, a finer k-mesh than the energies' moved an energy of adsorption by up to 0.01 eV (0.8%), a wider cell (where the site was the same) by 0.007 eV (0.4%), and more held layers by 0.01 eV (0.6%), where the percentages are of those energies' mean size. r²SCAN+rVV10 makes the clean slab a stronger magnet than rev-vdW-DF2 does (0.81 μB an atom against 0.65), and can stand apart on it: counted from CH₄ and H₂, it puts a C atom 0.48 eV higher, against at most 0.13 on the pure metals without spin.", "method": "Plane-wave PAW DFT in our DFT code. rev-vdW-DF2 made the structures and vibrations, from starts that learned potentials proposed, and r²SCAN+rVV10, optB88-vdW and RPBE are single points on those structures. optB88-vdW is close kin to rev-vdW-DF2, so their agreement shows little, and RPBE has no dispersion, so it binds large fragments too weakly. A star marks what is adsorbed. Each fragment is alone in its cell on a clean face, where a film that grows is crowded and rough. Energies are electronic, with no zero-point energy unless they say so. The slab is Ni64, with its lowest 32 atoms held, in a cell of 0.85 nm² by 22.5 Å, with a dipole correction. Its k-mesh is 2×2 shifted for structures and 3×3 shifted for energies, which are extrapolated from a Gaussian smearing of 0.2 eV. Each energy had a search for lower electronic states. rev-vdW-DF2's also tested for a magnet, and the other methods have spin only where it found one. Wavenumbers are with the slab held still, so by the reduced mass the stretch of a bond to one of its atoms is too low, by up to about half where that atom is much the lighter. Reactants and products are each at their lowest found, and apart, from runs that aren't among those timed here. Atoms count as bonded within 1.22 times the sum of their covalent radii plus 0.1 Å, and hollows of different stacking aren't told apart.", "search": "The learned potential PET-MAD began 18 scans and 40 guesses with the bonds half made, and refined the lowest, which it also tried at 24 other places. Another learned potential climbed from 32 copies of the lowest tops. DFT tried 3 of the lowest paths, and a lower one may exist. Moves between sites and conformers are taken to be faster than the step. One calculator jumped between all these structures, which is the likely cause of any warning on its trajectory's energy.", "known_errors": ["Against 15 barriers of small molecules on Ru, Rh, Ir and NiAl, derived from measurements (three are those of functionals that match molecular beams, one of them RPBE), the mean absolute error was 0.41 eV (46% of the mean size) in rev-vdW-DF2, 0.50 (55%) in r²SCAN+rVV10, 0.35 (39%) in optB88-vdW and 0.16 (18%) in RPBE. On average rev-vdW-DF2 put the 7 from the gas 0.56 eV (77%) too low, the 5 splittings on the surface 0.29 eV (31%) too low and the 3 recombinations 0.28 eV (22%) too high. In rev-vdW-DF2, 29 differences between them of over 0.2 eV (0.87 on average) were 58% off, and 86% had the right sign. So rev-vdW-DF2 missed our pass mark (0.2 eV and 25%, with differences under 50% off and 85% right in sign). RPBE met it. Trends between faces are barely tested. No measured case had a halogen, a precursor or a large ligand, or was on Mo or a silicide.", "A random 162 steps were searched again on PET-MAD alone, about three times as hard and from another seed. In rev-vdW-DF2 its top was over 0.1 eV lower (about 14% of a typical barrier) in 24, and that much higher in 11. Only 10 of the lower ones were converged saddles that lead to the products, and those were at most 0.5 eV lower.", "As a test of the program alone, VASP made r²SCAN+rVV10 single points on the same structures for 1099 steps of smaller fragments without spin. Its barriers differed from our DFT code's by a mean 0.004 eV (0.6% of their mean size), and by at most 0.03."], "outcome": "The top is a saddle that was converged on DFT's forces, with a negative curvature along its mode. DFT relaxations from its two sides gave the structures before and after it. Those could stop at 0.05 eV/Å, so either may be a shelf and no true minimum.", "top_above_the_reactants_eV": {"rev-vdW-DF2": 1.35, "r²SCAN+rVV10": 1.2, "optB88-vdW": 1.4, "RPBE": 1.42, "range": "0.22 eV, 16% of their mean size (0.20 eV without RPBE)"}, "reaction_energy_eV": {"rev-vdW-DF2": 0.35, "r²SCAN+rVV10": 0.19, "optB88-vdW": 0.36, "RPBE": 0.41, "range": "0.22 eV, 67% of their mean size (0.17 eV without RPBE)", "signs": "agree"}, "rates": {"about": "By transition-state theory, at kT/h over the highest in free energy of the top and the two sides, with no tunnelling, diffusion or count of equivalent paths. Where two fragments meet, a constant is per site, and is to be multiplied by both coverages. The adsorbate's atoms vibrate harmonically on a rigid slab, with imaginary modes and those under 50 cm⁻¹ raised to that, which understates the entropy of what is loosely bound.", "°C": [200, 300, 400], "forward": {"rev-vdW-DF2_zero_point_change_to_the_top_eV": -0.16, "rev-vdW-DF2_prefactor_over_the_top_at_300_°C_per_s": "4.0e+12", "log10_rate_constant_per_s": {"rev-vdW-DF2": [-0.2, 2.1, 3.7], "r²SCAN+rVV10": [1.4, 3.4, 4.8], "optB88-vdW": [-0.7, 1.7, 3.3], "RPBE": [-0.8, 1.5, 3.2], "range": [2.2, 1.9, 1.6], "range_without_RPBE": [2.1, 1.7, 1.5]}}, "backward": {"rev-vdW-DF2_zero_point_change_to_the_top_eV": -0.13, "rev-vdW-DF2_prefactor_over_the_top_at_300_°C_per_s": "5.2e+12", "log10_rate_constant_per_s": {"rev-vdW-DF2": [3.3, 5.0, 6.1], "r²SCAN+rVV10": [3.3, 5.0, 6.1], "optB88-vdW": [3.0, 4.7, 5.9], "RPBE": [3.4, 5.0, 6.2], "range": [0.4, 0.3, 0.3], "range_without_RPBE": [0.3, 0.3, 0.2]}}}, "in_rev-vdW-DF2": {"apart": {"CH2CN*": "C to 1 Ni; C to 3 Ni; N to 3 Ni", "O*": "O to 3 Ni", "CHCN*": "C to 3 Ni; C to 2 Ni; N to 2 Ni", "OH*": "O to 3 Ni"}, "along_the_path": {"before": {"eV_against_the_top_on_the_structures_mesh": -1.31, "parting_C1–H3_Å": 1.09, "forming_H3–O6_Å": 3.16, "bonded": "C to 1 Ni; C to 3 Ni; N to 3 Ni; O to 3 Ni"}, "top": {"eV_against_the_top_on_the_structures_mesh": 0.0, "parting_C1–H3_Å": 1.45, "forming_H3–O6_Å": 1.25, "bonded": "C to 2 Ni (×2); N to 3 Ni; O to 3 Ni"}, "after": {"eV_against_the_top_on_the_structures_mesh": -0.61, "parting_C1–H3_Å": 2.72, "forming_H3–O6_Å": 0.98, "bonded": "C to 2 Ni (×2); N to 3 Ni; O to 2 Ni"}}, "at_the_top": {"bonds_to_the_slab_Å": {"C1–Ni(s)": [2.09, 2.12], "C4–Ni(s)": [1.96, 2.11], "N5–Ni(s)": [1.95, 2.06, 2.07], "O6–Ni(s)": [1.87, 1.92, 2.04]}, "own_bonds_Å": {"C1–H2": 1.1, "C1–C4": 1.39, "C4–N5": 1.28, "H3–O6": 1.25}, "bader_charge_e": -1.46, "bader_charges_e": {"C1": -0.27, "H2": 0.1, "H3": 0.41, "C4": 0.34, "N5": -1.08, "O6": -0.96}, "work_function_eV": {"clean": 5.33, "with_it": 5.08}, "d_band_centre_of_the_bonded_atoms_when_clean_eV": -1.46, "moment_of_the_cell_μB": {"clean": 41.45, "with_it": 40.96}, "largest_move_of_a_slab_atom_Å": 0.15, "wavenumbers_cm-1": "1535i 142 210 255 280 330 335 372 413 453 497 653 921 972 1103 1314 1618 3030", "structure_Å": "C1 0.00 0.00 1.78; H2 -0.70 -0.12 2.61; H3 0.97 -1.08 1.80; C4 0.66 1.19 1.51; N5 1.43 2.21 1.41; O6 1.74 -1.94 1.34; Ni(s) 0.28 -1.25 0.08; Ni(s) -0.89 0.89 0.11; Ni(s) 1.69 0.86 -0.12; Ni(s) 2.84 3.03 0.14; Ni(s) 0.34 3.09 0.06; Ni(s) 1.59 -3.41 0.11; Ni(s) 2.92 -1.25 0.06"}}, "run_times": ["a search for a fragment's poses with the learned potential PET-MAD (69 atoms): 385 s on 16 vCPUs (Intel Xeon).", "a search for a step's saddles with the learned potential PET-MAD (70 atoms): 1,194 s on 16 vCPUs (Intel Xeon).", "rev-vdW-DF2 search for a saddle and its ends in our DFT code, with the learned potential PET-MAD choosing the steps (70 atoms): 1,440 s on 16 vCPUs (Intel Xeon).", "rev-vdW-DF2 relaxation of a slab in our DFT code (64 atoms): 78 s on 16 vCPUs (AMD EPYC).", "rev-vdW-DF2 single point on a slab in our DFT code, with a search for lower electronic states, 3 runs (64 to 70 atoms): 145 to 168 s each on 16 vCPUs (AMD EPYC, Intel Xeon).", "r²SCAN+rVV10 single point on a slab in our DFT code, with a search for lower electronic states, 2 runs (64 to 70 atoms): 507 to 550 s each on 16 vCPUs (AMD EPYC, Intel Xeon).", "optB88-vdW single point on a slab in our DFT code, with a search for lower electronic states, 2 runs (64 to 70 atoms): 158 to 351 s each on 16 vCPUs (AMD EPYC, Intel Xeon).", "RPBE single point on a slab in our DFT code, with a search for lower electronic states, 2 runs (64 to 70 atoms): 152 to 316 s each on 16 vCPUs (AMD EPYC, Intel Xeon).", "searches for saddles and their ends with a learned potential, and not DFT (70 atoms): 16 s on one shared H100.", "rev-vdW-DF2 force constants of an adsorbate by finite differences in our DFT code (70 atoms): 647 s on 16 vCPUs (AMD EPYC)."]}